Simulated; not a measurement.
{"formula": "Cs3RbMg2Br8", "space_group": "P-3m1", "property": "effective masses", "method": {"name": "r²SCAN+rVV10 without spin–orbit coupling or phonons, as the bare bands' conductivity masses, averaged over each edge's carriers at 300 K", "program": "The DFT code and BoltzTraP2 26.3.1", "known_error": "We have no test on bands as narrow as its holes', whose masses depend strongly on the functional, and whose real carriers often hop as small polarons, while in our tests the electrons' masses of 12 semiconductors were 8% off HSE06's."}, "notes": ["A carrier's mass is the harmonic mean over directions.", "The distance to the next band is the least at one k-point, among the states within 0.1 eV of the edge.", "A density-of-states mass gives the effective density of states at 300 K, and can lie under the conductivity mass where a band isn't parabolic.", "Spin–orbit coupling splits a degenerate valence top, and can make the holes' density-of-states mass lighter.", "The remaining notes are on the crystal's structure and ground state.", "The gap of a halide in r²SCAN+rVV10 is typically 25 to 35% too narrow, by our tests."], "values": {"electron_mass_mₑ": 0.39, "electron_density_of_states_mass_mₑ": 0.38, "effective_density_of_conduction_states_at_300_K_per_cm3": 6e+18, "conduction_bottom_at": "Γ", "distance_to_the_next_conduction_band_eV": 1.42, "hole_mass_mₑ": 35, "hole_masses_by_direction_mₑ": {"in the ab plane": 31, "along c": 46}, "hole_density_of_states_mass_mₑ": 17, "effective_density_of_valence_states_at_300_K_per_cm3": 1.8e+21, "valence_top_at": "Γ", "distance_to_the_next_valence_band_eV": 0.0}, "structure": {"cell": {"a": 7.968, "c": 10.24}, "sites": [["Cs", "1a", 0, 0, 0], ["Cs", "2d", "1/3", "2/3", 0.3864], ["Rb", "1b", 0, 0, 0.5], ["Mg", "2d", "1/3", "2/3", 0.8149], ["Br", "2d", "1/3", "2/3", 0.0521], ["Br", "6i", 0.1713, 0.8287, 0.7083]], "relaxed_in": "r²SCAN+rVV10", "starting_structure": "a calculated one from the Alexandria database"}, "ground_state": {"method": "r²SCAN+rVV10", "program": "dft", "energy_above_hull_meV_per_atom": 80, "magnetic_order": "none"}, "notes_on_the_results": {"notes": ["Two bands meet at the valence top, to within 5 meV."]}, "run_times": {"this_property": ["r²SCAN+rVV10 single point with band energies, 5 runs (14 atoms, 18 k-points): from 12 s (bands at 37 k-points) to 64 s (bands at 320 k-points) on 16 vCPUs (Intel Xeon), summing to 2.4 min.", "BoltzTraP2, band interpolation and Boltzmann transport (14 atoms, 11 bands, 130 irreducible k-points): 7 s on 4 vCPUs (AMD EPYC).", "Together these used 39 vCPU-minutes."]}}